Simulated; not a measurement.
{"formula": "Ca3Pt2Zn2P4", "space_group": "P-3m1", "property": "plasma frequency and Fermi velocity", "method": {"name": "r²SCAN", "program": "The DFT code and BoltzTraP2 26.3.1", "known_error": "In our tests on 28 metals, its plasma frequencies missed the measured ones by 13% in the median and were mostly too high, most of all in the magnets Fe and FeSn, at 1.7 and 2.6 times the measured."}, "notes": ["BoltzTraP2 interpolated the bands from 850 irreducible k-points. The sums over the Fermi surface are at 300 K, without spin–orbit coupling. The plasma frequency is Drude's, unscreened. All electrons are taken to have one mean free path λ, which isn't calculated. Correlations that make electrons heavier are left out."], "values": {"plasma_frequency_eV": 3.98, "rms_fermi_velocity_1e5_m_per_s": 7.12, "resistivity_times_mean_free_path_1e-16_ohm_m2": 25.2, "lowest_plasma_frequency_eV": 0.27, "highest_plasma_frequency_eV": 4.87, "resistivity_times_mean_free_path_along_best_axis_1e-16_ohm_m2": 16.9, "resistivity_times_mean_free_path_along_worst_axis_1e-16_ohm_m2": null}, "structure": {"cell": {"a": 4.026, "c": 15.33}, "sites": [["Ca", "1a", 0, 0, 0], ["Ca", "2c", 0, 0, 0.2773], ["Pt", "2d", "1/3", "2/3", 0.1372], ["Zn", "2d", "1/3", "2/3", 0.5591], ["P", "2d", "1/3", "2/3", 0.3953], ["P", "2d", "1/3", "2/3", 0.8587]], "relaxed_in": "r²SCAN", "starting_structure": "a calculated one, made by putting other elements into a structure from the Materials Project or the Crystallography Open Database and relaxing it with the learned potential PET-OMat"}, "ground_state": {"method": "r²SCAN", "program": "dft", "energy_above_hull_meV_per_atom": 23, "magnetic_order": "none"}, "notes_on_the_results": {"notes": ["The plasma frequency is 4.87 eV in the ab plane and 0.27 along c, with a root mean square of 3.98. On their own k-mesh, these sums have 0.23 states per eV and atom at the Fermi level.", "The resistivity times λ is 16.9 × 10⁻¹⁶ Ω m² in the ab plane and 2600 along c, with a harmonic mean of 25.2. A product of over 999 isn't given as a value, since it is only rough, and the k-mesh's noise can make it far too low."]}, "run_times": {"this_property": ["r²SCAN single point with band energies (11 atoms, 225 k-points, bands at 49 k-points): 14 s on 4 vCPUs (AMD EPYC).", "r²SCAN single point with band energies, 6 runs (11 atoms, 225 k-points): from 10 s (bands at 132 k-points) to 36 s (bands at 850 k-points) on 16 vCPUs (AMD EPYC), summing to 1.9 min.", "BoltzTraP2, band interpolation and Boltzmann transport, 4 runs (11 atoms, 6 bands): from 6 s (49 irreducible k-points) to 8 s (850 irreducible k-points) on 4 vCPUs (AMD EPYC), summing to 26 s.", "Together these used 34 vCPU-minutes."]}}